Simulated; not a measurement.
{"film": "amorphous In–Ga oxide (In:Ga = 2:1)", "defect": "an oxygen vacancy", "method": "Plane-wave PAW DFT in VASP 6.6.1, with the potentials In_d, Ga_d_GW, Zn, O and H, at 450 eV, in a periodic amorphous cell of about 72 metal atoms, made self-consistent at the one k-point (¼, ¼, ¼). Each run begins with a rough one in PBEsol, which in a charged cell gives a BRMIX warning, as it starts from neutral atoms. Every run is a single point at a structure that r²SCAN relaxed in our DFT code, in a cell that a learned potential had quenched. A defect's structure is a minimum from a search about one site. It needn't be the lowest there, nor its charge the stable one. The cell has one defect for about 100 O, and a uniform background cancels any charge. Its O are matched to the perfect film's by the least movement, which also names any vacant site, and a distance from the defect is from the nearest of that site and its H. r²SCAN and LAK are meta-GGAs, and HSE06 is a screened hybrid. A quadrupole coupling, as NMR sees it, is C_Q = eQV_zz/h, where V_zz is the largest principal value in size of the electric field gradient at the nucleus, with the atoms at rest and no spin. η is that tensor's asymmetry, from 0 to 1, and near 1 the sign of C_Q means little. Q is 2.85783 for ²H, −25.58 for ¹⁷O, 772 for ¹¹⁵In, 107 for ⁷¹Ga and 122 for ⁶⁷Zn, in mb (Pyykkö, Mol. Phys. 116, 1328, 2018), the last good to 8%. The cores are frozen, so their polarisation is left out. The atoms described are any H, any hydroxyl's O, the nearest metal to any H on metal and, where electrons are trapped, the nearby metal or pair of metals whose spheres gain most s electrons in r²SCAN. Beside an H, those must also match the metals that hold the electrons in our DFT code. If that leaves no O or no metal, the most changed one is added, which is that within 4 Å whose 1s level the defect moves most, up or down. In, Ga and Zn count as bonded to O within 2.65, 2.35 and 2.5 Å, and to H within 2.45, 2.2 and 2.25, and H to O within 1.3.", "film's_making": "The film is modelled by 8 cubic, periodic and stoichiometric cells of 180 atoms, with no surface and no hydrogen of their own. A learned potential cooled each from a melt, at 10 K/ps from 1,900 to 700 K, at no pressure. r²SCAN relaxed the cells to zero pressure, though a cube keeps a shear stress of about 1 GPa, and aged them: it put a vacancy (neutral, and +2) or a proton at each O, or a hydride beside each metal atom, relaxed, undid that and relaxed again, and kept any form that was over 0.04 eV lower with no O–O or metal–metal bond. A wider search can still find lower ones. A sputtered or ALD film isn't made so, and its structure may differ.", "known_errors": "Against PySCF's r²SCAN with all electrons in 11 small molecules, the gradients at In, Ga and Zn were on average 10 to 12% too small with the usual potentials, and 2 to 4% with semicore ones, which free the next s and p shells. With either they were about 4% too small at O, and 3% too large at H. In four cells of amorphous InGaZnO₄, semicore potentials raised In's by 10%, Ga's by 9% and Zn's by 4%. No value here is corrected for that. In five defects' cells with the usual potentials, a cutoff of 600 eV or four k-points moved an element's in r²SCAN by under 1% on average. No larger cell was tried, and no second code has repeated a film.", "lab_check": "Against seven measured couplings of Zn, Ga and O in crystalline oxides and hydroxides, r²SCAN's median miss was 20%, which misses our bar of 15%, LAK's 20% and HSE06's 18%. r²SCAN's were 20 to 26% too small at three Ga, 43% at the one Zn, and up to 17% too large at three O. With semicore potentials, which we tried afterwards, its median miss was 18%. We found none at In or H, or in a film.", "series": "Quadrupole couplings: oxygen vacancies in amorphous In–Ga oxide (In:Ga = 2:1)", "cell": {"name": "cell 6, site 78", "atoms_with_no_defect": "In48 Ga24 O108", "side_Å": 13.28, "film's_density_g/cm³": 6.44}, "charge": "+2", "metals_about_the_vacant_site_in_the_perfect_film": "In4", "atoms_within_4_Å_of_the_defect_or_described_below,_by_their_numbers_in_this_cell,_xyz_in_Å": "the vacant site: 0.00 0.00 0.00; O 98: 1.21 0.44 1.43; In 9: -1.01 -0.68 1.95; In 6: 1.88 1.51 -0.35; In 12: 0.78 -1.54 -1.76; O 129: 2.32 -0.33 -1.13; O 127: 0.20 2.60 -0.54; O 107: -2.09 1.11 1.40; In 3: -1.81 2.06 -0.67; In 15: 2.06 -1.46 1.58; O 132: -2.47 -1.55 0.65; O 159: -1.06 -2.30 -1.73; O 79: -1.95 0.79 -2.28; O 78: 0.19 -2.42 1.97; O 131: 2.02 -2.80 0.02; O 109: -0.60 0.73 3.53; Ga 50: -2.31 -2.94 -0.55; In 37: 0.94 2.10 3.09; O 168: 0.05 -0.92 -3.76; In 31: -3.84 0.05 0.69", "about_this_form": ["The perfect film here is a lower form of the cell, to which the search for this defect led."], "nuclei": [{"nucleus": "¹⁷O of atom 129", "is": "the most changed O within 4 Å", "neighbours_(and_how_many_O_each_metal_has)": "In at 2.05 Å (5 O), In at 2.06 Å (5 O), In at 2.16 Å (6 O)", "from_the_defect_Å": 2.6, "in_the_perfect_film": "In at 2.04 Å (6 O), In at 2.09 Å (6 O), In at 2.18 Å (5 O)", "moved_from_there_Å": 0.21, "in_the_perfect_film_in_r²SCAN": {"C_Q_MHz": 2.89, "η": 0.07}, "C_Q_MHz": {"r²SCAN": 4.3, "LAK": 4.01, "HSE06": 4.54}, "η": {"r²SCAN": 0.71, "LAK": 0.79, "HSE06": 0.67}}, {"nucleus": "¹¹⁵In of atom 12", "is": "the most changed metal within 4 Å", "neighbours": "O at 1.99, 2.06, 2.09, 2.22 and 2.52 Å; nearest metal Ga at 2.99 Å", "from_the_defect_Å": 2.46, "in_the_perfect_film": "O at 2.06, 2.12, 2.18, 2.18 and 2.22 Å; nearest metal Ga at 3.17 Å", "moved_from_there_Å": 0.38, "in_the_perfect_film_in_r²SCAN": {"C_Q_MHz": 359, "η": 0.19}, "C_Q_MHz": {"r²SCAN": -355, "LAK": -351, "HSE06": -380}, "η": {"r²SCAN": 0.49, "LAK": 0.49, "HSE06": 0.48}}], "other_atoms_within_4_Å": {"columns": "the atom (and its neighbours), its distance from the defect in Å, C_Q in MHz in the perfect film in r²SCAN, the same here in r²SCAN, LAK and HSE06, and η here in r²SCAN", "rows": ["O 98 (In4, was In3) 1.92 -4.46 -3.45 -3.21 -3.66 0.48", "In 9 (6 O) 2.30 68 245 243 259 0.52", "In 6 (5 O, was 6 O) 2.43 -256 -217 -216 -230 0.48", "O 127 (In3) 2.66 4.17 5.39 4.88 5.70 0.44", "O 107 (In3Ga) 2.75 -3.15 -2.68 -2.67 -2.71 0.57", "In 3 (5 O) 2.82 -171 314 311 332 0.75", "In 15 (4 O) 2.97 -323 246 242 263 0.57", "O 132 (In2Ga) 2.99 4.68 5.06 4.65 5.33 0.65", "O 159 (In2Ga) 3.07 5.27 6.00 5.60 6.24 0.68", "O 79 (In2Ga) 3.10 6.27 5.70 5.30 5.94 0.32", "O 78 (In4) 3.12 4.04 3.99 3.66 4.27 0.43", "O 131 (In3Ga, was In2Ga) 3.46 4.87 3.06 2.86 3.22 0.99", "O 109 (In3Ga) 3.65 -2.35 -2.13 -1.97 -2.27 0.20", "Ga 50 (4 O) 3.78 -9.0 -9.8 -9.7 -10.3 0.81", "In 37 (6 O) 3.85 252 -260 -258 -274 0.94", "O 168 (In4) 3.87 -2.50 -2.87 -2.68 -3.01 0.80", "In 31 (5 O) 3.90 124 -110 -110 -116 0.57"]}, "run_times": ["r²SCAN ground state, with core levels and field gradients, in VASP, 2 runs (179 to 180 atoms): 432 to 733 s each on 16 vCPUs (AMD EPYC).", "LAK ground state, with core levels and field gradients, in VASP (179 atoms): 1,109 s on 16 vCPUs (AMD EPYC).", "HSE06 ground state, with core levels and field gradients, in VASP (179 atoms): 2,451 s on 16 vCPUs (AMD EPYC)."]}